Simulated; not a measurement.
{"material": "A free film of θ (C2/m) Al2O3 with (001) faces, 2 layers of cations thick, at its crystal's own lattice, bare", "series": ["A free film of θ (C2/m) Al2O3 with (001) faces, at its crystal's own lattice, bare. What changes is the thickness."], "method": "Plane-wave PAW DFT in VASP 6.6.1, with static nuclei and a 600 eV cutoff, on a neutral periodic film of Al4O6 with 14 Å of vacuum and a dipole correction. It was cut from the crystal's r²SCAN+rVV10 structure (indexed on a cell of 11.771, 2.904 and 5.610 Å at 90.0°, 104.0° and 90.0°), with a face of 2.904 × 6.062 Å at 76.1°. Energies are on a 4×2 k-mesh that is shifted off Γ. Levels are on a 4×2 one with Γ, which can miss a band's edge, and so are HSE06's energies, as differences from r²SCAN+rVV10's. One-shot HSE06 is HSE06's energy and levels on r²SCAN+rVV10's orbitals, without self-consistency. There is no vibrational energy, substrate or electrode. The learned potential PET-MAD, with an electrostatic term of ours, relaxed 193 arrangements of a face on 1 cut between the layers of cations, with the inside held, and then 34 whole films. It also relaxed 12 starts made from the forms that like films take at another thickness or strain, in a smaller cell or in a like compound. With steps from PET-MAD, r²SCAN+rVV10 relaxed 2 structures, and this is the lowest. The others ended +0.00 eV from it. One that only DFT keeps may have little or no barrier against leaving its phase. No larger cell was searched, and no other phase unless this film or a like one fell into it. Every atom was free, with no symmetry. The other functionals' values are single points on that structure and on its crystal's. By our own marks, a film keeps its phase if at most a twentieth of its middle layers' bonds break, as few are new, and as vectors they lie within 0.35 Å of the crystal's on average. A bond that moves by over 1.2 Å counts as broken.", "known_errors": ["r²SCAN+rVV10's bare surface energies, as means over Wulff shapes, against 17 measured on oxides, nearly all by calorimetry on powders: 28% off on average (our mark is 25%), and 7 are too large in size; the changes between them are 79% off (mark 50%), and 37 of 49 go the right way. This missed our marks. The measurements disagree too: monoclinic ZrO2 has 3.45 J/m² by its heat of solution (Radha et al., 2009), and 1.93 by that of adsorbing water (Drazin and Castro, 2015).", "r²SCAN+rVV10's shifts of the outer atoms, against 18 from diffraction on TiO2, Al2O3, MgO and ZnO: 64% off on average (our mark is 40%), and 12 are too large in size; 16 of 18 have the right sign. This missed our marks.", "The crystals' ionisation energies in HSE06, one-shot or self-consistent, against 9 from photoemission on oxides and GaN: 7% off on average (our mark is 10%), and 3 are too large in size; the changes between them are 71% off (mark 50%), and 24 of 27 go the right way. This missed our marks.", "A search with twice the effort, from another seed, found a lower form, by over 0.02 J/m², in 0 of 40 bare films that keep their phase. The largest gain was 0.00 J/m², or 0% of their mean surface energy.", "The records give the forms so found, but a film with no such start may have missed as much.", "In PBEsol, Quantum ESPRESSO's energies for each area differ from VASP's by 1.1% on average, in 82 of our bare films.", "On average over the 27 of our bare Al2O3 films that had both, one-shot HSE06 differs from self-consistent HSE06 by 0.2% in the energy for each area, +0.06 eV (+0.8%) in the ionisation energy and -0.01 eV (-0.2%) in the gap."], "doubts": ["Some of these results are doubtful; see the notes after them."], "thickness_at_the_crystal's_density_nm": 0.54, "r²SCAN+rVV10_phase": "Of the 14 bonds that its middle has as cut, it has broken 4, and it has made 0 new. As vectors they lie 0.70 Å from the crystal's. The coordination there is 3.9. So it has left its phase, as it was cut.", "energies": {"about": "The film's energy over that of its crystal, for the area of its two faces, so it's their mean.", "excess_energy_J_per_m2": {"r²SCAN+rVV10": 1.363, "r²SCAN": 1.16, "PBEsol": 1.142, "LDA": 1.359, "one-shot HSE06": 1.021, "HSE06": 1.019, "spread_as_percent_of_the_main_value": 25}, "the_compound's_usual_phase": "α (corundum, R-3c)", "the_film's_energy_over_that_phase's_crystal_meV_per_cation": {"r²SCAN+rVV10": 804.1, "r²SCAN": 673.1, "PBEsol": 704.0, "LDA": 852.5, "one-shot HSE06": 589.9, "HSE06": 588.3}, "its_own_crystal's_part_of_that_meV_per_cation": {"r²SCAN+rVV10": 76.9, "r²SCAN": 54.6, "PBEsol": 94.7, "LDA": 127.8, "one-shot HSE06": 45.1, "HSE06": 44.9}}, "r²SCAN+rVV10_stress": {"about": "The film's stress beyond its crystal's, as the mean of its two faces. It's positive where a face would shrink, and x is along the cell's first axis.", "excess_stress_N_per_m": {"xx": -2.54, "yy": 5.23, "xy": 0.0}}, "levels_eV": {"the_top's_vacuum_over_the_bottom's": {"r²SCAN+rVV10": 0.0, "r²SCAN": 0.0, "PBEsol": 0.0, "LDA": 0.0, "HSE06": 0.0}, "about_the_edges": "Against the vacuum beside each face. The film's own edges are its last filled and first empty levels, wherever in the film they lie.", "the_film's_own_edges": {"r²SCAN+rVV10": {"top": {"ionisation_energy": 6.84, "electron_affinity": 3.02}, "bottom": {"ionisation_energy": 6.85, "electron_affinity": 3.02}, "gap": 3.83}, "one-shot HSE06": {"top": {"ionisation_energy": 7.69, "electron_affinity": 2.88}, "bottom": {"ionisation_energy": 7.69, "electron_affinity": 2.88}, "gap": 4.81}, "HSE06": {"top": {"ionisation_energy": 7.64, "electron_affinity": 2.81}, "bottom": {"ionisation_energy": 7.64, "electron_affinity": 2.81}, "gap": 4.83}}}, "r²SCAN+rVV10_structure": {"about": "Coordinations are Hoppe's effective ones, with their weighted bond lengths. An anion's charge is Bader's, with its hydrogens'. A face's anions are those down to 1.2 Å under its outer layer of cations.", "space_group_within_0.05_A": "C2/m", "its_cut_leaves_two_like_faces": true, "the_crystal": {"coordination": 4.9, "bond_A": 1.85, "bader_charge_e": 2.5, "anions": ["4 O on 3 cations at 1.81 Å, -1.66 e", "2 O on 4 cations at 1.93 Å, -1.68 e"]}, "layers_of_cations_from_the_top": {"coordination": [3.9, 3.9], "bond_A": [1.776, 1.776], "bader_charge_e": [2.49, 2.49]}, "spacings_between_them_A": [2.837], "their_changes_from_the_crystal's_percent": [8.9], "each_face's_anions_and_any_foreign_ones_inside": {"top": ["1 O on 2 cations at 1.71 Å, -1.62 e", "2 O on 3 cations at 1.81 Å, -1.68 e"], "bottom": ["1 O on 2 cations at 1.71 Å, -1.62 e", "2 O on 3 cations at 1.81 Å, -1.68 e"]}, "cell_A": [[2.904, 0.0, 0.0], [1.452, 5.886, 0.0], [0.0, 0.0, 18.2]], "fractional_positions": {"O": "0.7256 0.5465 0.6167; 0.9996 0.9982 0.6035; 0.3579 0.2817 0.5128; 0.5998 0.7978 0.4872; 0.9581 0.0812 0.3964; 0.2321 0.5329 0.3833", "Al": "0.5878 0.8219 0.5868; 0.8504 0.2967 0.5690; 0.1072 0.7829 0.4310; 0.3699 0.2575 0.4131"}}, "notes_on_the_results": {"doubts": ["This film has left the phase that it was cut from, so its values are those of what it became, and its energy for each area isn't that phase's surface energy. "]}, "run_times": ["a crystal's r²SCAN+rVV10 relaxation in VASP, with steps from PET-MAD (10 atoms): 394 s on 16 vCPUs (Intel Xeon).", "a search of the faces with the learned potential PET-MAD, 2 runs (10 atoms): 98 to 136 s each on 16 vCPUs (AMD EPYC).", "a film's r²SCAN+rVV10 relaxation in VASP, with steps from PET-MAD, 3 runs (10 atoms): 184 to 2,132 s each on 8 vCPUs (AMD EPYC).", "relaxations with the learned potential PET-MAD (10 atoms): 41 s on 8 vCPUs (AMD EPYC).", "a film's single points in VASP, in r²SCAN+rVV10, r²SCAN, PBEsol and the LDA, with Bader's charges by critic2 (10 atoms): 301 s on 8 vCPUs (AMD EPYC).", "a film's one-shot HSE06 single point in VASP, after one in r²SCAN+rVV10 (10 atoms): 135 s on 8 vCPUs (AMD EPYC).", "a film's HSE06 single point in VASP, after one in r²SCAN+rVV10 (10 atoms): 185 s on 16 vCPUs (AMD EPYC).", "a crystal's single points in VASP, in r²SCAN+rVV10, r²SCAN, PBEsol and the LDA, with Bader's charges by critic2, 2 runs (10 atoms): 143 to 185 s each on 8 vCPUs (AMD EPYC).", "a crystal's one-shot HSE06 single point in VASP, after one in r²SCAN+rVV10, 3 runs (10 atoms): 70 to 212 s each on 8 vCPUs (AMD EPYC).", "a crystal's HSE06 single point in VASP, after one in r²SCAN+rVV10 (10 atoms): 370 s on 16 vCPUs (AMD EPYC).", "a crystal's single points in VASP, in r²SCAN+rVV10, r²SCAN, PBEsol and the LDA, with Bader's charges by critic2 (10 atoms): 132 s on 16 vCPUs (AMD EPYC).", "a crystal's HSE06 single point in VASP, after one in r²SCAN+rVV10, 2 runs (10 atoms): 512 to 780 s each on 32 vCPUs (AMD EPYC).", "a crystal's r²SCAN+rVV10 relaxation in VASP, with steps from PET-MAD (10 atoms): 409 s on 8 vCPUs (AMD EPYC)."]}